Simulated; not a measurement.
{"formula": "MgS", "space_group": "R3m", "property": "lattice thermal conductivity", "of": {"temperature_K": 600}, "method": {"name": "the phonons' Boltzmann equation with three-phonon, four-phonon and isotope scattering, and wave-like tunnelling between branches, on forces from r²SCAN", "program": "The DFT code, phono3py 4.13 and FourPhonon 1.3, with our own scripts for the force constants", "known_error": "In our test of r²SCAN near 300 K on 44 crystals that are bonded in three dimensions, it lay typically 13% above single crystals' measured values and 50% above polycrystals', and one in ten was off by a factor of 2."}, "notes": ["The conductivity is a mean over directions, for the perfect lattice as it is at 0 K, whether or not that survives to this temperature.", "The force constants were fitted to the forces in 142 randomly displaced supercells, with Born charges found by perturbation theory with r²SCAN.", "The strongest bonds set the cubic forces' share, which says little of a loosely held atom.", "The carriers' medians are weighted by the heat that each mode carries, and that of the free path needn't be the product of the other two. These medians follow whichever modes still carry the heat, so more scattering can raise them.", "Branches are counted from the lowest at each wavevector.", "The phonons' mesh has 867 wavevectors, and a listed mode's share of the heat is that of all its equivalent wavevectors together. The modes nearest Γ also stand for the longer waves that the mesh misses, so their shares, and those of the lowest frequencies, depend on the mesh. The four-phonon rates are sampled at random, so the lifetime and share of a mode that is scattered mostly that way can be far off.", "Tunnelling between branches is in the conductivity, and is left out of the shares of the heat and of the medians.", "An element's sites are numbered in the order in which the structure lists them.", "Wavevectors q are in the reciprocal axes of the conventional cell.", "The remaining notes are on the crystal's structure and ground state.", "The gap in r²SCAN is typically 20 to 30% too narrow, by our tests."], "structure": {"cell": {"a": 4.022, "c": 48.572}, "sites": [["Mg", "3a", 0, 0, 0], ["Mg", "3a", 0, 0, 0.1332], ["Mg", "3a", 0, 0, 0.2663], ["Mg", "3a", 0, 0, 0.3999], ["Mg", "3a", 0, 0, 0.5331], ["S", "3a", 0, 0, 0.0505], ["S", "3a", 0, 0, 0.1837], ["S", "3a", 0, 0, 0.317], ["S", "3a", 0, 0, 0.4505], ["S", "3a", 0, 0, 0.5836]], "relaxed_in": "r²SCAN", "starting_structure": "a calculated one from the Alexandria database"}, "values": {"conductivity_W_per_m_K": 14, "conductivity_by_axis_W_per_m_K": {"a": 15, "b": 15, "c": 13}, "isotopically_pure_conductivity_W_per_m_K": 15, "conductivity_in_100_nm_grains_W_per_m_K": 9.4, "conductivity_by_axis_within_one_100_nm_grain_W_per_m_K": {"a": 9.8, "b": 9.8, "c": 8.7}, "frequency_below_which_heat_is_carried_in_100_nm_grains_cm-1": {"50%": 113, "90%": 213}, "percent_of_heat_by_the_lowest_three_branches_in_100_nm_grains": 28, "lattice_thermal_diffusivity_mm2_per_s": 8.1, "isochoric_heat_capacity_MJ_per_m3_K": 1.76, "heat_carriers": {"median_free_path_nm": 29, "median_speed_km_per_s": 3.2, "median_lifetime_ps": 7.8, "percent_of_heat_capacity_that_carries_half_the_heat": 3.7}, "frequency_below_which_heat_is_carried_cm-1": {"50%": 92, "90%": 182}, "percent_of_heat_by_frequency_cm-1": {"0 to 25": 4, "25 to 50": 21, "50 to 75": 16, "75 to 100": 14, "100 to 125": 15, "125 to 150": 13, "150 to 175": 5, "175 to 200": 3, "200 to 225": 2, "225 to 250": 2, "over 250": 4}, "percent_of_heat_by_branch": {"1": 12, "2": 13, "3": 14, "4": 7, "5": 12, "6": 5, "7 to 30": 37}, "modes_that_carry_the_most_heat": [{"branch": 3, "at": "q = (1/17, 0, 0)", "equivalent_wavevectors": 6, "frequency_cm-1": 38, "speed_km_per_s": 6.6, "lifetime_ps": 110, "percent_of_heat": 6.9}, {"branch": 5, "at": "q = (0, 1/17, 1)", "equivalent_wavevectors": 6, "frequency_cm-1": 55, "speed_km_per_s": 6.1, "lifetime_ps": 38, "percent_of_heat": 2.3}, {"branch": 5, "at": "q = (1/17, 0, 1)", "equivalent_wavevectors": 6, "frequency_cm-1": 55, "speed_km_per_s": 6.2, "lifetime_ps": 36, "percent_of_heat": 2.2}, {"branch": 1, "at": "q = (1/17, 0, 0)", "equivalent_wavevectors": 6, "frequency_cm-1": 18, "speed_km_per_s": 3.1, "lifetime_ps": 120, "percent_of_heat": 1.6}, {"branch": 5, "at": "q = (0, 0, 1)", "equivalent_wavevectors": 2, "frequency_cm-1": 47, "speed_km_per_s": 6.8, "lifetime_ps": 45, "percent_of_heat": 1.5}, {"branch": 2, "at": "q = (1/17, 0, 0)", "equivalent_wavevectors": 6, "frequency_cm-1": 18, "speed_km_per_s": 3.2, "lifetime_ps": 95, "percent_of_heat": 1.4}, {"branch": 2, "at": "q = (1/17, 0, 1)", "equivalent_wavevectors": 6, "frequency_cm-1": 33, "speed_km_per_s": 3.9, "lifetime_ps": 50, "percent_of_heat": 1.2}, {"branch": 2, "at": "q = (0, 1/17, 1)", "equivalent_wavevectors": 6, "frequency_cm-1": 32, "speed_km_per_s": 3.7, "lifetime_ps": 52, "percent_of_heat": 1.1}], "heat_capacity_weighted_anharmonic_linewidth_percent_of_frequency": 1.9, "that_linewidth_without_four_phonon_scattering_percent": 0.8, "cubic_forces_at_classical_thermal_displacements_percent_of_harmonic": 29, "four_phonon_percent_of_heat_carrying_phonons_scattering": 23, "tunnelling_percent_of_conductivity": 3}, "ground_state": {"method": "r²SCAN", "program": "dft", "energy_above_hull_meV_per_atom": 24, "magnetic_order": "none"}, "notes_on_the_results": {"notes": ["The conductivity would be 35% higher without four-phonon scattering, and 5% lower in the relaxation-time approximation.", "Our own correction for the longest sound waves, which phono3py's mesh samples poorly, gives 8% of the conductivity.", "The grains' walls are taken to scatter every phonon. The conductivity in grains includes 0.46 W/(m K) of tunnelling, which was calculated again with the walls' scattering added to the modes' widths. The values by axis within one grain include tunnelling.", "Tunnelling isn't calculated again for the mean values without four-phonon scattering and with one isotope of each element, but is held at 0.46 W/(m K).", "By the fitted force constants, the lowest optical mode at Γ is 57 cm⁻¹, moving the atoms mostly perpendicular to c, with 56% of its kinetic energy on S (22% on S2 and 15% on S3) and 44% on Mg (17% on Mg5 and 13% on Mg1); and the lowest mode of the waves that double the cell, at q = (0, 0, 3/2), is 31 cm⁻¹, moving the atoms mostly perpendicular to c, with 57% of its kinetic energy on S (21% on S4 and 19% on S1) and 43% on Mg (16% on Mg2 and 15% on Mg4). Under 40 cm⁻¹ the fit can be off by tens of cm⁻¹, and can hide a weak instability. A mode can be low because its atoms are heavy, so these shares needn't show which atom is held most loosely.", "A separate calculation of its harmonic spectrum, by frozen waves, found no imaginary mode at its own wavevectors.", "The remaining notes are on the crystal's structure and ground state.", "The crystal lies 24 meV per atom above another structure of this formula, a measured one (COD 9008672) in space group Fm-3m."]}, "run_times": {"this_property": ["Drawing of randomly displaced supercells: 2 s on 4 vCPUs (AMD EPYC).", "r²SCAN single point, 44 runs: from 5 s (40 atoms, 8 k-points) to 25 s (50 atoms, 24 k-points) on 16 vCPUs, summing to 7.3 min.", "r²SCAN single point, 102 runs: from 7 s (30 atoms, 8 k-points) to 27 s (50 atoms, 4 k-points) on 4 vCPUs (AMD EPYC), summing to 28 min.", "r²SCAN DFPT permittivity and Born charges with their ground state (10 atoms, 49 k-points, further k-points of its own for the field's response): 17 s on 16 vCPUs (AMD EPYC).", "phono3py and FourPhonon, phonon Boltzmann transport with three-phonon scattering and randomly sampled four-phonon processes, after a fit of force constants to given forces (10 atoms, 867 three-phonon q-points): 2.7 min on 16 vCPUs (Intel Xeon).", "Together these used 4.6 vCPU-hours."]}}